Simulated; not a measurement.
{"formula": "Bi2S6O21", "space_group": "P-1", "property": "point defect", "of": {"defect": "interstitial H"}, "method": {"name": "HSE06 supercell at one k-point, with the atoms relaxed from where r²SCAN left them after a search in PBEsol, and corrected for its size, with r²SCAN's changes of energy in a larger supercell of 232 atoms", "program": "VASP 6.6.1, with our DFT code for the band gap and the permittivities, and pydefect 0.10.1 for the correction", "known_error": "Hydrogen's levels were 0.09 eV from measured ones on average in eight semiconductors, though in wide gaps it came out deep where a shallow state is also seen; those tests had no larger supercell and no relaxation in the hybrid."}, "notes": ["Charges from +1 to −1 were calculated, in a supercell of 116 atoms whose images lie 11.8 Å apart. There, at one mean-value k-point, away from Γ, VASP relaxed 42 defect structures with PBEsol, and then, with r²SCAN, the best at each charge that the defect held. A relaxation stops, often at its first step in the second functional, once it is predicted to gain under 4 meV more in the first or 8 meV in the second, and that gain is counted. One that runs out of steps may have up to 50 meV left. The size correction (after Kumagai and Oba) uses a static permittivity of 9.9 to 17.2 by axis.", "Only its likeliest places were calculated, so a lower one may have been missed. Only the nearest neighbours are listed, so longer bonds may be left out.", "In such a compound of Bi, HSE06's gap may be too wide as well as too narrow, and the levels' depths err with it.", "The remaining notes are on the crystal's structure and ground state.", "With spin–orbit coupling a gap in r²SCAN is usually too narrow, so it needn't be nearer the real one than the gap without."], "caution": "The crystal's structure or ground state is in some doubt; see the notes after the results.", "structure": {"cell": {"a": 6.623, "b": 10.239, "c": 11.66, "alpha": 90.78, "beta": 96.42, "gamma": 94.46}, "sites": [["Bi", "2i", 0.0821, 0.0927, 0.2639], ["Bi", "2i", 0.3326, 0.4138, 0.7196], ["S", "2i", 0.0812, 0.8112, 0.4512], ["S", "2i", 0.1413, 0.445, 0.2375], ["S", "2i", 0.172, 0.1672, 0.9297], ["S", "2i", 0.2023, 0.6686, 0.9063], ["S", "2i", 0.4268, 0.0694, 0.7733], ["S", "2i", 0.4586, 0.7022, 0.5398], ["O", "2i", 0.0028, 0.9106, 0.1304], ["O", "2i", 0.0054, 0.5087, 0.6904], ["O", "2i", 0.0236, 0.422, 0.1108], ["O", "2i", 0.0314, 0.8035, 0.569], ["O", "2i", 0.0747, 0.2476, 0.6344], ["O", "2i", 0.16, 0.9409, 0.42], ["O", "2i", 0.1761, 0.7761, 0.8259], ["O", "2i", 0.1834, 0.1666, 0.0529], ["O", "2i", 0.206, 0.2969, 0.8826], ["O", "2i", 0.2148, 0.3203, 0.2734], ["O", "2i", 0.2256, 0.703, 0.0254], ["O", "2i", 0.2433, 0.0081, 0.707], ["O", "2i", 0.2609, 0.7162, 0.442], ["O", "2i", 0.306, 0.5423, 0.2217], ["O", "2i", 0.3455, 0.5789, 0.8708], ["O", "2i", 0.3702, 0.0881, 0.9049], ["O", "2i", 0.3736, 0.6258, 0.6294], ["O", "2i", 0.4087, 0.0141, 0.2096], ["O", "2i", 0.4178, 0.3733, 0.5282], ["O", "2i", 0.4577, 0.1683, 0.426], ["O", "2i", 0.4846, 0.1992, 0.7338]], "relaxed_in": "r²SCAN", "starting_structure": "a calculated one from the Materials Project"}, "values": {"host_band_gap_eV": 6.0, "stable_charges": [1, -1], "transition_levels": [{"charges": "+1/-1", "above_valence_band_eV": 3.35, "below_conduction_band_eV": 2.65}]}, "ground_state": {"method": "r²SCAN", "program": "our DFT code", "energy_above_hull_meV_per_atom": 0, "magnetic_order": "none"}, "notes_on_the_results": {"notes": ["VASP then relaxed the perfect cell and three of the defect's structures in HSE06, on the same lattice. The perfect cell's atoms moved by up to 0.05 Å, which gained 0.42 eV, and the defect's structures were given the same moves beforehand. The valence-band top is the perfect cell's highest level, moved by r²SCAN's step from its k-point to the true top. The gap of 6.00 eV is HSE06's by our DFT code on r²SCAN's structure, plus the 0.05 eV by which relaxing widened it at the cell's k-point. These values leave out spin–orbit coupling, which narrows the ground state's gap by 1.14 eV.", "With r²SCAN, VASP also relaxed the states that are stable or nearly so in a larger supercell, of 232 atoms whose images lie 15.4 Å apart, and corrected them likewise. That changed their energies by +0.03 eV at +1, 0.00 eV at 0 and +0.02 eV at −1. HSE06 wasn't run in that cell, and its energies at those charges are given the same changes.", "As the Fermi level rises through the gap, the defect's charge goes from +1 to −1. (+1/−1) lies 3.35 eV above the valence-band top and 2.65 eV below the conduction-band bottom. It takes more than one electron at once (negative U), and there the charge 0 lies 2.08 eV higher.", "Counting from the valence-band top, the study from r²SCAN's energies, in HSE06's gap of 5.95 eV on r²SCAN's structure, has (+1/−1) at 3.23 eV.", "At a charge of +1, it has 1 O at 1.05 Å. At a charge of −1, it has 1 S at 1.34 Å, and one S atom has moved 0.9 Å towards it.", "The defect's own relaxation in HSE06 gained 0.02 eV at +1, 0.06 eV at 0 and 0.04 eV at −1.", "From H₂ gas at 1000 K and 1 bar, whatever else that would form, H⁺ costs −2.64 eV with the Fermi level at the valence-band top.", "The remaining notes are on the crystal's structure and ground state.", "The ground state's band edges weren't searched for again with spin–orbit coupling, so its gap with that may be too wide.", "Without spin–orbit coupling, a wide gap in r²SCAN of an oxide of Bi is typically within about 10% of the measured edge of absorption."]}, "run_times": {"this_property": ["Our DFT code, r²SCAN single point, 2 runs (58 atoms): 15 s (16 k-points) and 37 s (60 k-points) on 16 vCPUs (AMD EPYC).", "Our DFT code, HSE06 single point with band energies (58 atoms, 8 k-points, bands at 4 k-points): 5.1 min on 32 vCPUs (AMD EPYC).", "Our DFT code, r²SCAN single point with band energies (58 atoms, 30 k-points, bands at 4 k-points): 27 s on 16 vCPUs (AMD EPYC).", "Our DFT code, r²SCAN DFPT Γ-point phonons, permittivity and Born charges with their ground state (58 atoms, 16 k-points, further k-points of its own for the field's response): 5.3 min on 16 vCPUs (AMD EPYC).", "pydefect, finite-size charge corrections, 45 runs: 2 to 4 s each on 4 vCPUs, summing to 1.8 min.", "Its runs, timed or not, include those on the perfect crystal, and the semilocal search for the defect's structures."]}}